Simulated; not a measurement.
{"formula": "ZnV2O6", "space_group": "C2/m", "property": "point defect", "of": {"defect": "F on O's site", "site": ["O", "4i", 0.3458, 0, 0.8888]}, "method": {"name": "HSE06 supercell at one k-point, with the atoms relaxed from where r²SCAN left them after a search in PBEsol, and corrected for its size, with r²SCAN's changes of energy in a larger supercell of 144 atoms", "program": "VASP 6.6.1, with our DFT code for the band gap and the permittivities, and pydefect 0.10.1 for the correction", "known_error": "Twenty donors' levels were 0.13 eV from measured ones on average, but the eight deeper than 0.1 eV were 0.3 off and the worst 1.2; those tests had no larger supercell and no relaxation in the hybrid."}, "notes": ["Only the nearest neighbours are listed, so longer bonds may be left out. An element's sites are numbered in the order in which the structure lists them.", "In such a compound of V, HSE06's gap may be too wide as well as too narrow, and the levels' depths err with it.", "The remaining notes are on the crystal's structure and ground state.", "A measured crystal that otherwise matches it is reported with a distortion to a lower symmetry, which the calculated one lacks.", "In our tests on thirteen oxides of pentavalent V, the gap in r²SCAN was from 13% narrower than the measured one to 30% wider, and more often wider."], "caution": "Some of these results are doubtful; see the notes after them.", "values": {"host_band_gap_eV": 3.99, "stable_charges": [1, 0], "transition_levels": [{"charges": "+1/0", "above_valence_band_eV": 2.02, "below_conduction_band_eV": 1.96}], "capture_of_a_carrier": {"charge_before": 0, "captures": "hole", "zero_phonon_line_eV": 2.02, "relaxation_energy_eV": 0.86, "mean_phonon_energy_meV": 92, "huang_rhys_factor": 9.3, "classical_barrier_to_nonradiative_capture_eV": 0.4, "emission_peak_if_radiative_eV": 1.16, "emission_width_at_300_K_eV": 0.68}}, "structure": {"cell": {"a": 9.265, "b": 3.478, "c": 6.632, "beta": 110.34}, "sites": [["Zn", "2a", 0, 0, 0], ["V", "4i", 0.1958, 0, 0.6607], ["O", "4i", 0.0379, 0, 0.7276], ["O", "4i", 0.3059, 0, 0.4325], ["O", "4i", 0.3458, 0, 0.8888]], "relaxed_in": "r²SCAN", "starting_structure": "a calculated one from the Materials Project"}, "ground_state": {"method": "r²SCAN", "program": "our DFT code", "energy_above_hull_meV_per_atom": 4, "magnetic_order": "none"}, "repeats": [{"of": "the study of a defect in HSE06", "report": ["Our DFT code repeated one HSE06 run for each charge that counts, on the structure that was picked from VASP's runs, with its own PAW files. Counting from the valence-band top, it has (+1/0) at 2.12 eV (2.02 eV). The defect's emission peaks at 1.21 eV (1.16 eV). The band is 0.70 eV wide (0.68 eV) at 300 K, but that keeps the phonons' energy from VASP's forces. The light is that of the transition that was picked from VASP's levels, and its relaxation is 0.91 eV (0.86 eV). VASP's values are in brackets. The relaxations, the gap, the step from the supercell's k-point to the true valence-band top and the permittivity weren't repeated. Our DFT code's orbitals weren't examined, so VASP's runs decide which states count. The larger supercell wasn't repeated, so our DFT code's energies are the first one's, with the changes that VASP found in the larger. Only the reported site was repeated, and not the comparison of the sites.", "VASP finds no acceptor level, and the states that our DFT code repeated give none.", "The repeat doesn't remove any doubt that the notes give."], "run_times": {"this_calculation": ["Our DFT code, HSE06 single point, 4 runs (72 atoms, 1 k-point): from 43 s (charged cell) to 95 s (spin-polarised) on 16 vCPUs (AMD EPYC), summing to 4.0 min.", "pydefect, finite-size charge corrections, 2 runs: 2 to 3 s each on 4 vCPUs (AMD EPYC).", "Our DFT code, r²SCAN single point with band energies (9 atoms, 240 k-points, bands at 26 k-points): 12 s on 4 vCPUs (AMD EPYC).", "Together these used 66 vCPU-minutes."]}}], "notes_on_the_results": {"notes": ["Charges from +1 to −1 were calculated, in a supercell of 72 atoms whose images lie 9.6 Å apart. There, at one mean-value k-point, away from Γ, VASP relaxed 23 defect structures with PBEsol, and then, with r²SCAN, the best at each charge that the defect held. A relaxation stops, often at its first step in the second functional, once it is predicted to gain under 4 meV more in the first or 8 meV in the second, and that gain is counted. One that runs out of steps may have up to 50 meV left. The size correction (after Kumagai and Oba) uses a static permittivity of 10 to 27 by axis. Each of three sites of O had its own search through the charges. The numbers here are for the site O3, on which the defect costs least in r²SCAN, to within 0.05 eV, at a charge of 0.", "VASP then relaxed the perfect cell and three of the defect's structures in HSE06, on the same lattice. The perfect cell's atoms moved by up to 0.04 Å, which gained 0.35 eV, and the defect's structures were given the same moves beforehand. The valence-band top is the perfect cell's highest level, moved by r²SCAN's step from its k-point to the true top. The gap of 3.99 eV is HSE06's by our DFT code on r²SCAN's structure, plus the 0.17 eV by which relaxing widened it at the cell's k-point.", "With r²SCAN, VASP also relaxed the states that are stable or nearly so in a larger supercell, of 144 atoms whose images lie 12.6 Å apart, and corrected them likewise. That changed their energies by +0.02 eV at +1 and +0.01 eV at 0. HSE06 wasn't run in that cell, and its energies at those charges are given the same changes.", "As the Fermi level rises through the gap, the defect's charge goes from +1 to 0. (+1/0) lies 2.02 eV above the valence-band top and 1.96 eV below the conduction-band bottom. No negative state was found to be stable in the gap.", "Counting from the valence-band top, the study from r²SCAN's energies, in HSE06's gap of 3.82 eV on r²SCAN's structure, has (+1/0) at 2.37 eV.", "At a charge of +1, it has 1 V at 1.91 Å and 1 Zn at 2.31 Å, where O had 1 V at 1.64 Å and 1 Zn at 2.21 Å. At a charge of 0, with one unpaired electron and 83% of the atoms' spin on one V, it has 1 V at 2.00 Å and 2 Zn at 2.15 to 2.20 Å, where O had 1 V at 1.64 Å and 2 Zn at 2.21 Å.", "The defect's own relaxation in HSE06 gained 0.02 eV at +1 and 0.15 eV at 0.", "At a charge of 0 the defect can capture a hole from the valence-band top, which frees 2.02 eV. The atoms then move, by 2.0 amu^½ Å in mass-weighted distance, and give 0.86 eV to phonons, so the emission peaks at 1.16 eV. Of that relaxation, 0.27 eV is the correction for the cell's size, mostly for the ions' polarisation beyond it. The motion and its forces are only those within the cell. By the forces that set off that motion, the phonons' mean energy is 92 meV, and so the Huang–Rhys factor is 9.3. That makes the band 0.66 eV wide at half its height in the cold, and 0.68 eV at 300 K. The two states' parabolas cross 0.40 eV up, which is the classical barrier to capture without light. Any error in HSE06's gap passes into these energies. Stiff modes rule the phonons' mean energy, so the Huang–Rhys factor is a lower bound. In our one test, HSE06 put the emission of C in GaN 0.6 eV too low.", "At a charge of −1 the extra electrons spread widely from each of the search's usual starting structures that settled in PBEsol, whose conduction band lies too low. So three distorted starting structures were relaxed again at a k-point where that band lies 0.10 eV higher. None gave a settled structure with those electrons localised in the gap. A DX centre isn't ruled out.", "The levels on the other sites are only for information, and are from r²SCAN's energies in the first supercell, counted from HSE06's valence-band top. On O1 it costs 0.01 eV less in mid-gap, and has (+1/0) at 2.42 eV. On O2 it costs 0.26 eV more in mid-gap, and has (+1/0) at 2.92 eV."]}, "run_times": {"this_property": ["Our DFT code, r²SCAN single point (9 atoms, 108 k-points): 6 s on 4 vCPUs (AMD EPYC).", "Our DFT code, HSE06 single point with band energies (9 atoms, 108 k-points, bands at 6 k-points): 59 s on 16 vCPUs (AMD EPYC).", "Our DFT code, r²SCAN single point with band energies (9 atoms, 240 k-points, bands at 4 k-points): 9 s on 4 vCPUs (AMD EPYC).", "Our DFT code, r²SCAN DFPT Γ-point phonons, permittivity and Born charges with their ground state (9 atoms, 144 k-points, further k-points of its own for the field's response): 16 s on 16 vCPUs (AMD EPYC).", "pydefect, finite-size charge corrections, 30 runs: 2 to 3 s each on 4 vCPUs, summing to 69 s.", "Its runs, timed or not, include those on the perfect crystal, and the semilocal search for the defect's structures."]}}